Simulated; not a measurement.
{"formula": "Ti2Pd", "space_group": "I4/mmm", "property": "plasma frequency and Fermi velocity", "method": {"name": "r²SCAN", "program": "The DFT code and BoltzTraP2 26.3.1", "known_error": "In our tests on 28 metals, its plasma frequencies missed the measured ones by 13% in the median and were mostly too high, most of all in the magnets Fe and FeSn, at 1.7 and 2.6 times the measured."}, "notes": ["BoltzTraP2 interpolated the bands from 330 irreducible k-points. The sums over the Fermi surface are at 300 K, without spin–orbit coupling. The plasma frequency is Drude's, unscreened. All electrons are taken to have one mean free path λ, which isn't calculated. Correlations that make electrons heavier are left out."], "structure": {"cell": {"a": 3.102, "c": 9.933}, "sites": [["Ti", "4e", 0, 0, 0.3359], ["Pd", "2a", 0, 0, 0]], "relaxed_in": "r²SCAN", "starting_structure": "a measured one from the Crystallography Open Database"}, "values": {"plasma_frequency_eV": 4.6, "rms_fermi_velocity_1e5_m_per_s": 4.74, "resistivity_times_mean_free_path_1e-16_ohm_m2": 11.2, "lowest_plasma_frequency_eV": 3.98, "highest_plasma_frequency_eV": 4.88, "resistivity_times_mean_free_path_along_best_axis_1e-16_ohm_m2": 10.1, "resistivity_times_mean_free_path_along_worst_axis_1e-16_ohm_m2": 14.3}, "ground_state": {"method": "r²SCAN", "program": "dft", "energy_above_hull_meV_per_atom": 0, "magnetic_order": "none"}, "notes_on_the_results": {"notes": ["The plasma frequency is 4.88 eV in the ab plane and 3.98 along c, with a root mean square of 4.60.", "The resistivity times λ is 10.1 × 10⁻¹⁶ Ω m² in the ab plane and 14.3 along c, with a harmonic mean of 11.2."]}, "run_times": {"this_property": ["r²SCAN single point with band energies, 3 runs (3 atoms, 972 k-points): from 3 s (bands at 161 k-points) to 4 s (bands at 320 k-points) on 4 vCPUs (AMD EPYC), summing to 11 s.", "BoltzTraP2, band interpolation and Boltzmann transport, 2 runs (3 atoms, 3 bands): 5 s (161 irreducible k-points) and 6 s (330 irreducible k-points) on 4 vCPUs (AMD EPYC).", "Together these used 88 vCPU-seconds."]}}